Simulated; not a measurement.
{"formula": "CdBeTe2", "space_group": "Pmn2_1", "property": "piezoelectric response", "method": {"name": "r²SCAN+rVV10, from the Berry phases and stresses of strained cells, the Born charges and the vibrations at Γ, at 0 K, with the response to a field in r²SCAN", "program": "dft", "known_error": "In our tests of r²SCAN on three crystals like wurtzite, d₃₃ was 2 to 20% from the measured one, and a soft crystal's coefficients, or those whose electrons' and atoms' parts largely cancel, can be much further off."}, "notes": ["The coefficients are the independent ones of one domain, in Voigt's notation, with x along a and y in the plane of a and b. e is for a held strain, and d for a free crystal. Both change sign in the inverted crystal.", "The values leave out spin–orbit coupling.", "The remaining notes are on the crystal's structure and ground state.", "The gap in r²SCAN+rVV10 is typically 20 to 30% too narrow, by our tests.", "With spin–orbit coupling a gap in r²SCAN+rVV10 is usually too narrow, so it needn't be nearer the real one than the gap without."], "caution": "Some of these results are doubtful; see the notes after them.", "structure": {"cell": {"a": 4.235, "b": 8.678, "c": 6.062}, "sites": [["Cd", "2a", 0, 0.1442, 0], ["Be", "2a", 0, 0.6098, -0.0005], ["Te", "2a", 0, 0.4031, 0.277], ["Te", "2a", 0, 0.8522, 0.2005]], "relaxed_in": "r²SCAN+rVV10", "starting_structure": "a calculated one from the Alexandria database"}, "values": {"largest_longitudinal_e_C_per_m2": 0.05, "largest_longitudinal_d_pC_per_N": 0.6, "largest_shear_d_pC_per_N": 2.1, "size_of_hydrostatic_d_pC_per_N": 0.8, "largest_longitudinal_g_mV_m_per_N": 6.7, "largest_thickness_coupling_k2_percent": 0.0, "largest_shear_thickness_coupling_k2_percent": 0.1, "largest_clamped_film_e31f_C_per_m2": 0.08, "largest_harvesting_figure_GPa": 0.08, "e_C_per_m2": {"e15": 0.04, "e24": 0.06, "e31": -0.03, "e32": -0.05, "e33": -0.05}, "d_pC_per_N": {"d15": 1.5, "d24": 2.1, "d31": -0.1, "d32": -0.4, "d33": -0.4}, "elastic_constants_GPa": {"C11": 78.3, "C12": 22.7, "C13": 35.4, "C22": 95.4, "C23": 42.5, "C33": 72.0, "C44": 30.9, "C55": 30.4, "C66": 14.5}}, "ground_state": {"method": "r²SCAN+rVV10", "program": "dft", "energy_above_hull_meV_per_atom": 39, "magnetic_order": "none"}, "notes_on_the_results": {"notes": ["The longitudinal e is largest in size along c, at −0.05 C/m². Of that, +0.06 comes from the electrons with the atoms held, and −0.11 from the atoms' shifts, to which the vibration at 161 cm⁻¹ (59% Te and 40% Cd, by kinetic energy) gives −0.10.", "A plate's most nearly longitudinal thickness vibration has a coupling k² of under 0.1%, however the plate is cut. A shear thickness vibration's k² is up to 0.1%, with the normal along b. Its motion is along (x, y, z) = (0.00, 0.00, 1.00), with an e of 0.06 C/m² in size and a stiffness at zero field of 30.9 GPa. The static permittivity along that normal is 10.2.", "In a film that its substrate holds in the plane, the transverse coefficient e₃₁,f, which is the charge on its faces for a stretch in the plane, is up to 0.08 C/m² in size, with the film's normal along (x, y, z) = (0.00, 0.71, 0.70). With that normal, e₃₁,f is −0.08 C/m² for a stretch along (x, y, z) = (0.00, −0.70, 0.71), against −0.02 for one across that. Of the −0.08, +0.43 comes from the electrons with the atoms held, and −0.51 from the atoms' shifts. The harvesting figure e₃₁,f²/ε is up to 0.08 GPa, with the normal along (x, y, z) = (0.00, 0.71, 0.70), where the film's relative permittivity is 9.9.", "In size, the largest longitudinal d is 0.6 pC/N, along (x, y, z) = (0.00, 0.85, 0.52). The largest voltage coefficient g of a plate with electrodes on its faces, which is d over the free crystal's permittivity, both along its normal, is 6.7 mV m/N, along (x, y, z) = (0.00, 0.85, 0.53). The largest shear coefficient of any cut is 2.1 pC/N in size, with the field along b, and the shear in a plane that contains the field. The hydrostatic coefficient, which is the polarisation that an equal pressure on all sides gives, is 0.8 pC/N in size. For a field along the polar axis, in whichever sense gives the larger result, the least of the three principal strain coefficients is 0.1 pC/N. That is no further from zero than its error of 0.8 pC/N, so its sign isn't settled.", "No total e here reaches 0.1 C/m², and two programs' values can differ by 0.02 C/m², so e and the figures that follow from it are rough.", "The remaining notes are on the crystal's structure and ground state.", "Another structure of this formula, one built by analogy in space group I-42d, lies 21 meV per atom below the crystal."]}, "run_times": {"this_property": ["r²SCAN+rVV10 finite-difference Γ-point phonons with their ground state (8 atoms, 105 k-points): 2.1 min on 16 vCPUs (Intel Xeon).", "r²SCAN DFPT permittivity and Born charges with their ground state (8 atoms, 105 k-points, 192-point k-mesh for the density and further k-points of its own for the field's response): 61 s on 16 vCPUs (Intel Xeon).", "r²SCAN+rVV10 single point with Berry-phase polarisation, 7 runs (8 atoms, 192 k-points): 41 to 58 s each on 4 vCPUs (Intel Xeon), summing to 5.5 min.", "Together these used 72 vCPU-minutes."]}}